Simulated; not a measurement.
{"formula": "CsMnIn2Cl5", "space_group": "I4/mcm", "property": "altermagnetism and spin splitting", "method": {"name": "r²SCAN+U+rVV10 (U = 1.7 eV on Mn)", "program": "dft", "known_error": "Its classing of a given order agreed with a second analysis for all 137 antiferromagnets in our tests, so it is as sure as the calculated order and structure."}, "notes": ["The remaining notes are on the crystal's structure and ground state.", "In our tests on five chlorides and bromides, the gap in r²SCAN with a U was up to 1.5 eV too narrow.", "r²SCAN+U+rVV10 can choose the wrong magnetic order, or give one to a crystal that really has none."], "values": {"is_altermagnet": false, "largest_spin_moment_within_a_sphere_μB": 4.31}, "structure": {"cell": {"a": 8.435, "c": 14.776}, "sites": [["Cs", "4a", 0, 0, 0.25], ["Mn", "4b", 0, 0.5, 0.25], ["In", "8h", 0.1647, 0.6647, 0], ["Cl", "4c", 0, 0, 0], ["Cl", "16l", 0.1548, 0.6548, 0.3499]], "relaxed_in": "r²SCAN+U+rVV10 (U = 1.7 eV on Mn)", "starting_structure": "a calculated one from the Alexandria database"}, "ground_state": {"method": "r²SCAN+U+rVV10", "program": "dft", "energy_above_hull_meV_per_atom": 53, "magnetic_order": "antiferromagnetic"}, "notes_on_the_results": {"notes": ["In the calculated order, spins are opposed in all of the Mn–Mn pairs at 5.96 Å and in all at 7.39 Å. The real crystal's pattern can be another.", "It isn't an altermagnet, since an inversion takes one spin's atoms to the other's, which makes the two spins' bands the same at every k-point. None of the orders that were searched is one."]}}